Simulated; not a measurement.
{"material": "amorphous Ge₂₃S₇₇", "family": "selector and phase-change alloys", "design": {"base": "S", "second": "Ge", "second_percent": 23, "third": null, "third_percent": 0, "fourth": null, "fourth_percent": 0}, "nominal_atomic_percent": {"Ge": 23.0, "S": 77.0}, "method": "One cell of this glass, which learned potentials quenched from the melt and DFT then relaxed. One cell's values scatter about the glass's. The melts were cooled under a load, which was chosen to bring six trial glasses near their measured densities. So fast a quench leaves more disorder than a real glass has, and the composition may really crystallise or unmix. VASP then calculated the cells in r²SCAN+rVV10 at one k-point, without spin. A cell counts as relaxed if no force is over 0.15 eV/Å. A learned potential proposes how the ions follow a strain or a field, and directions in which it slides are pinned. That can leave one cell's modulus a fifth too high. The moduli are Voigt's averages, an upper bound. Neighbours are counted within 0.4 Å of the sum of their covalent radii but not across four-membered rings, and their means are over the atoms. The mean bond length averages each kind of bond's median. The formation energy is from the elements' crystals and molecules, whose runs had their own cutoff and k-meshes, with no correction. The electrons' responses are plain r²SCAN's. The spectrum is of independent electrons on a finer mesh, with the empty bands raised by HSE06's shift. Tauc's line is fitted where α is 100,000 to 400,000 per cm. The index is at 1550 nm, from that spectrum alone. The index leaves out the defects' absorption, below the Tauc gap or under 0.25 eV in r²SCAN. A nearly gapless cell's index can be a fifth from the others'.", "check_against_measurements": {"summary": "Against measurements on chalcogenide films and glasses, this method's mean error, and its root-mean-square error in a change, were: density 3% low and 4% (32 cases, and 1 with no value); Young's modulus 14% low and 20% (32 cases); index 7% high and 11% (18 cases); dielectric constant κ 4% high and 24% (8 cases, and 2 with no value); Tauc gap 22% low and 29% (27 cases). Over amorphous materials of all sorts, they were 1% high and 2% for 50 bond lengths, and 1% high and 13% for 53 coordination numbers. Between like materials the Tauc gap did no better than predicting no change. There were too few cases to judge dielectric constant κ. No formation energy or thermal conductivity was compared.", "properties": {"density": {"bar": "met", "least_change_taken_as_resolved": "10%"}, "Young's modulus": {"bar": "missed, with an error in a change of 20%, against a bar of 13% and 44% for predicting no change", "least_change_taken_as_resolved": "22%"}, "refractive index": {"bar": "missed, with an error in a change of 11%, against a bar of 3.5% and 22% for predicting no change", "least_change_taken_as_resolved": "13%"}, "mean bond length": {"bar": "missed, with an error in a change of 2.7% among films, against a bar of 2% and 22% for predicting no change", "least_change_taken_as_resolved": "4%"}, "mean coordination number": {"bar": "missed, with an error in a change of 13% (15% among films), against a bar of 10% and 69% for predicting no change", "least_change_taken_as_resolved": "17%"}}, "failed": {"Tauc gap, between like materials": "an error in a change of 29%, against a bar of 9% and 24% for predicting no change"}}, "atoms_in_the_cell": {"Ge": 23, "S": 77}, "density_g_per_cm3": 2.392, "youngs_modulus_gpa": 10.92, "mean_coordination": 2.46, "mean_bond_length_angstrom": 2.192, "formation_energy_ev_per_atom": -0.177, "static_dielectric_constant": 5.494, "refractive_index": 2.01, "tauc_gap_ev": 2.195, "bulk_modulus_gpa": 7.929, "shear_modulus_gpa": 4.298, "electronic_dielectric_constant": 4.082, "hse06_gap_between_levels_at_gamma_ev": 2.933, "failures": [], "structure_from_the_learned_potential": {"cubic_cell_side_angstrom": 14.154, "positions_angstrom": {"Ge": [[11.825, 9.496, 3.72], [12.011, 13.727, 11.583], [7.071, 5.55, 2.576], [13.011, 2.579, 12.875], [11.945, 5.292, 12.295], [3.671, 4.8, 3.238], [12.477, 6.611, 5.256], [9.195, 7.333, 4.712], [3.771, 11.586, 13.666], [5.244, 11.319, 5.976], [2.521, 2.875, 6.001], [3.786, 10.67, 3.04], [5.153, 9.774, 9.143], [1.751, 9.688, 12.659], [4.321, 1.89, 8.647], [13.404, 9.789, 6.765], [4.589, 0.465, 12.023], [1.537, 10.571, 9.349], [9.707, 6.319, 9.989], [7.885, 2.816, 1.948], [0.384, 4.231, 3.801], [7.708, 6.663, 7.947], [12.9, 12.725, 8.488]], "S": [[3.6, 11.199, 9.823], [2.617, 2.818, 13.484], [11.421, 12.383, 2.077], [1.418, 9.892, 7.253], [7.705, 0.133, 4.503], [4.261, 2.934, 2.148], [9.983, 9.41, 4.991], [11.501, 10.377, 1.676], [12.61, 4.189, 2.693], [13.927, 13.959, 0.447], [12.566, 7.789, 7.138], [12.155, 13.862, 5.373], [5.562, 6.459, 8.674], [8.622, 5.943, 11.924], [6.733, 0.863, 1.698], [10.269, 0.228, 12.871], [14.012, 4.592, 12.727], [9.532, 7.41, 13.015], [8.09, 13.732, 2.46], [8.899, 4.846, 8.531], [7.532, 3.829, 3.921], [8.976, 8.173, 8.982], [9.405, 11.187, 13.008], [10.529, 0.735, 6.171], [10.863, 1.453, 2.874], [11.938, 10.796, 8.079], [6.734, 11.074, 4.317], [5.72, 9.571, 3.37], [1.197, 2.213, 4.346], [1.474, 3.341, 7.941], [10.474, 5.689, 5.458], [12.565, 11.636, 12.299], [8.573, 7.2, 2.568], [0.479, 8.65, 0.032], [3.813, 1.155, 6.589], [6.309, 1.935, 12.017], [13.507, 1.831, 0.785], [10.907, 10.571, 11.734], [7.28, 7.042, 5.794], [5.99, 12.93, 7.335], [3.648, 0.289, 10.005], [4.256, 3.66, 0.223], [3.856, 12.352, 1.602], [14.104, 5.208, 5.748], [5.042, 6.481, 2.721], [3.045, 0.819, 13.603], [8.871, 13.008, 12.235], [10.964, 3.28, 12.282], [13.416, 10.677, 4.729], [5.285, 7.783, 10.203], [3.215, 3.829, 8.908], [1.681, 5.447, 2.466], [7.18, 1.244, 10.289], [3.381, 11.875, 4.898], [9.092, 13.47, 5.698], [3.922, 9.402, 13.242], [13.764, 0.986, 11.518], [11.207, 13.738, 9.515], [7.304, 4.496, 0.616], [2.316, 8.996, 2.802], [5.428, 12.635, 12.612], [13.62, 13.986, 6.764], [11.897, 6.372, 10.344], [12.674, 7.509, 3.241], [0.624, 12.608, 9.664], [9.982, 2.418, 1.312], [6.916, 11.029, 9.832], [11.131, 6.522, 13.988], [7.568, 11.822, 8.069], [13.379, 13.071, 2.181], [1.721, 11.909, 12.85], [11.486, 3.047, 3.999], [0.922, 8.922, 10.734], [3.804, 4.632, 5.454], [6.491, 2.43, 8.772], [5.06, 9.322, 6.983], [0.811, 9.838, 1.661]]}}, "structure_relaxed_by_dft": {"cubic_cell_side_angstrom": 14.217, "positions_angstrom": {"Ge": [[11.853, 9.55, 3.733], [12.084, 13.719, 11.606], [7.169, 5.544, 2.576], [13.021, 2.532, 12.923], [11.971, 5.272, 12.372], [3.749, 4.782, 3.267], [12.562, 6.638, 5.238], [9.264, 7.348, 4.722], [3.758, 11.692, 13.743], [5.269, 11.41, 6.008], [2.548, 2.859, 6.016], [3.798, 10.753, 3.06], [5.171, 9.818, 9.153], [1.75, 9.785, 12.707], [4.306, 1.851, 8.669], [13.473, 9.841, 6.765], [4.525, 0.497, 12.106], [1.553, 10.645, 9.373], [9.701, 6.371, 10.075], [7.98, 2.802, 1.868], [0.439, 4.248, 3.796], [7.747, 6.689, 7.961], [12.98, 12.763, 8.508]], "S": [[3.631, 11.283, 9.82], [2.649, 2.867, 13.602], [11.45, 12.466, 2.175], [1.425, 9.983, 7.262], [7.771, 0.175, 4.501], [4.359, 2.909, 2.191], [10.029, 9.435, 5.036], [11.468, 10.471, 1.713], [12.712, 4.219, 2.701], [13.971, 13.993, 0.486], [12.63, 7.832, 7.116], [12.19, 13.983, 5.408], [5.563, 6.533, 8.616], [8.585, 6.026, 11.996], [6.817, 0.851, 1.655], [10.39, 0.118, 12.966], [14.034, 4.54, 12.827], [9.595, 7.415, 13.116], [8.177, 13.82, 2.453], [8.912, 4.874, 8.613], [7.691, 3.798, 3.867], [8.986, 8.216, 9.015], [9.501, 11.182, 13.025], [10.548, 0.767, 6.23], [10.924, 1.492, 2.927], [12.02, 10.821, 8.12], [6.767, 11.155, 4.352], [5.736, 9.66, 3.397], [1.224, 2.216, 4.338], [1.519, 3.387, 7.948], [10.553, 5.705, 5.474], [12.658, 11.644, 12.35], [8.634, 7.241, 2.577], [0.465, 8.76, 0.033], [3.786, 1.092, 6.613], [6.237, 1.955, 12.118], [13.549, 1.8, 0.774], [11.0, 10.592, 11.74], [7.341, 7.034, 5.791], [5.994, 13.019, 7.385], [3.527, 0.353, 10.104], [4.352, 3.604, 0.257], [3.823, 12.45, 1.627], [0.024, 5.284, 5.728], [5.132, 6.469, 2.795], [2.952, 0.849, 13.675], [8.955, 13.006, 12.288], [10.984, 3.263, 12.28], [13.451, 10.748, 4.731], [5.294, 7.8, 10.184], [3.289, 3.849, 8.876], [1.771, 5.448, 2.461], [7.092, 1.173, 10.405], [3.379, 11.933, 4.937], [9.068, 13.607, 5.8], [3.907, 9.498, 13.345], [13.825, 0.933, 11.594], [11.269, 13.759, 9.544], [7.377, 4.534, 0.584], [2.316, 9.077, 2.796], [5.414, 12.741, 12.68], [13.666, 14.055, 6.793], [11.893, 6.443, 10.472], [12.694, 7.559, 3.22], [0.635, 12.675, 9.713], [10.092, 2.353, 1.283], [6.905, 11.098, 9.879], [11.097, 6.409, 14.108], [7.563, 11.903, 8.124], [13.421, 13.124, 2.231], [1.71, 12.006, 12.882], [11.529, 3.132, 3.985], [0.96, 8.987, 10.77], [3.874, 4.6, 5.484], [6.486, 2.362, 8.858], [5.125, 9.386, 6.988], [0.8, 9.918, 1.675]]}}, "run_times": ["melt and quench on a learned NEP in LAMMPS, and an anneal on PET-MAD-S 1.6, 6 runs (100 atoms): 1,222 to 1,445 s each on 4 vCPUs (AMD EPYC).", "r²SCAN+rVV10 relaxation in VASP, 6 runs (100 atoms): 386 to 576 s each on 16 vCPUs (AMD EPYC).", "r²SCAN response to a field in VASP, 4 runs (100 atoms): 955 to 3,408 s each on 16 vCPUs (AMD EPYC, Intel Xeon).", "r²SCAN+rVV10 force constants in VASP, 4 runs (100 atoms): 609 to 1,953 s each on 16 vCPUs (AMD EPYC).", "r²SCAN+rVV10 elastic constants in VASP, 6 runs (100 atoms): 952 to 1,793 s each on 16 vCPUs (AMD EPYC).", "HSE06 levels in VASP, 4 runs (100 atoms): 140 to 211 s each on 16 vCPUs (AMD EPYC, Intel Xeon).", "r²SCAN optical spectrum in VASP, 4 runs (100 atoms): 555 to 1,310 s each on 16 vCPUs (AMD EPYC, Intel Xeon)."]}